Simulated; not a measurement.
{"formula": "K2EuMgSb2", "space_group": "Pmc2_1", "property": "magnetic ground state among collinear orders", "method": {"name": "r²SCAN+rVV10", "program": "dft", "known_error": "On compounds whose moments are Eu's in our tests, it told rightly whether a magnet has a net moment or is an antiferromagnet in 40 of 65, gave a net moment to 25 of the 51 antiferromagnets, and gave moments to all 6 that have no magnetic order. Its competing phases and elements may have used any of our builds. Put on one zero, their energies agreed within 0.13 meV per atom in nine of ten, but about one magnetic run in fifty ended in another state."}, "notes": ["The moments are spins alone, and a site's is that within a sphere whose radius is about 0.4 of its atom's shortest bond.", "A label such as Sb2 counts that element's sites, in the structure's order.", "The values with spin–orbit coupling rest on a further run, with no atom moved and the spins started along c. All the others leave it out.", "r²SCAN can make the volume of a compound of divalent Eu 5% too small.", "r²SCAN puts europium's filled 4f states too high, so the real gap may be much wider than r²SCAN's.", "The ground state's two gaps alone don't show whether spin–orbit coupling has inverted the bands."], "caution": "Some of these results are doubtful; see the notes after them.", "values": {"magnetic_order": "ferromagnetic", "kind_of_order_is_decided_in_this_method": false, "net_moment_μB_per_formula_unit": 7.0, "magnetisation_T": 0.42, "site_moments_μB": {"Eu": 6.91, "Sb2": -0.05}, "with_spin_orbit": {"sizes_of_spin_moments_μB": {"Eu": 6.88}, "net_spin_moment_μB_per_formula_unit": 6.98}, "without_it_on_the_same_k_points": {"sizes_of_spin_moments_μB": {"Eu": 6.91}, "net_spin_moment_μB_per_formula_unit": 7.0}, "list_of_orders": [{"order": "parallel spins", "energy_meV_per_magnetic_atom": 0}, {"order": "spins opposed in none of the Eu–Eu pairs at 4.11 Å, none at 4.95 Å and all at 9.78 Å", "energy_meV_per_magnetic_atom": 0.1}, {"order": "spins opposed in none of the Eu–Eu pairs at 4.11 Å, all at 4.95 Å and all at 9.78 Å", "energy_meV_per_magnetic_atom": 0.6}, {"order": "spins opposed in none of the Eu–Eu pairs at 4.11 Å, all at 4.95 Å and none at 9.78 Å", "energy_meV_per_magnetic_atom": 0.7}, {"order": "spins opposed in all of the Eu–Eu pairs at 4.11 Å, none at 4.95 Å and none at 9.78 Å", "energy_meV_per_magnetic_atom": 5.0}]}, "structure": {"cell": {"a": 4.954, "b": 9.786, "c": 8.032}, "sites": [["K", "2a", 0, 0.1594, 0], ["K", "2b", 0.5, 0.0756, 0.304], ["Eu", "2a", 0, 0.4559, 0.3312], ["Mg", "2b", 0.5, 0.3263, 0.6747], ["Sb", "2a", 0, 0.1919, 0.581], ["Sb", "2b", 0.5, 0.3925, 0.0441]], "relaxed_in": "r²SCAN+rVV10", "starting_structure": "a calculated one, made by putting other elements into a structure from the Materials Project or the Crystallography Open Database and relaxing it with the learned potential PET-OMat"}, "ground_state": {"method": "r²SCAN+rVV10", "program": "dft", "energy_above_hull_meV_per_atom": 1}, "notes_on_the_results": {"notes": ["By their coarse meshes of k-points, the list's energies can be several meV off.", "The magnetic order is undecided, since the lowest states are too close to rank with confidence. One of them has opposed spins and no net moment, and the values are for another.", "This is the lowest state found from 11 collinear starts. The list's distances and energies, per Eu, are from rougher runs with fewer k-points, on the structure relaxed from parallel spins. With the full k-points, and relaxed only where that promised a gain, the best other state lies within 0.1 meV per Eu of it. The list leaves out further states, from +3.6 up."]}}